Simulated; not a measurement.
{"material": "P6/mmm ZrB₂(11-20) on I4/m Ti₅Te₄(110)", "family": "joints between two conductors", "design": {"substrate": "Ti5Te4", "film": "ZrB2", "fit": 1}, "method": "One abrupt interface between two stoichiometric slabs in vacuum, at 0 K, with the film strained to the substrate. Indices are on the axes of each space group's standard setting. Each crystal was relaxed beforehand in r²SCAN+rVV10 in VASP. The learned potential PET-MAD ranked its faces and endings, and with D3 chose the arrangement, and but for magnetic metals and some other magnets set the film's thinning and inner displacements and each slab's far face, which DFT holds as they are. r²SCAN+rVV10 in our DFT code (PAW, 480 eV, dipole correction) relaxed up to 6 Å on each side of the interface, and the same atoms of each slab alone, for up to three pairs of endings. The values are those of the pair with the highest work of separation less the cost of its two cuts, which is the potential's less what the bare slabs gain in DFT.", "check_against_measurements": {"summary": "The works were compared with published values for 30 pairs. The 6 pairs of solid elements, whose values rest on estimated surface energies, were 0.27 J/m² off (root mean square), but the 24 of a metal on a carbide, nitride or boride, mostly measured as liquid drops and then raised by 28% (the median by which the solid metals' calculated surface energies exceed their liquids' measured surface tensions), were 1.3 J/m² too high on average, and their differences hardly beat predicting none (1.15 against 1.26 J/m²). The work functions of 41 faces, nearly all of elements, were 0.31 eV off, and 0.11 eV too low on average. Works between other compounds, and the distance, are unchecked. About a fifth of the library was added after this comparison: most of its magnets, ordered alloys and semimetals, every crystal of over 24 atoms, and those with Pr, Nd or a noble gas.", "properties": {"work of separation": {"bar": "missed, with an error in a change of 1.18 J/m², against a bar of 0.45 and 1.44 for predicting no change", "least_change_taken_as_resolved": "1.45 J/m²"}, "contact potential": {"bar": "missed, with an error in a change of 0.41 eV, against a bar of 0.30 and 0.82 for predicting no change", "least_change_taken_as_resolved": "0.45 eV"}}}, "warnings": ["Nothing tests how far the two crystals would react in time, or whether this interface could be grown. Other faces, endings or oxygen contents can give very different values."], "caution": "Some of these results are doubtful; see the notes after them.", "substrate": {"formula": "Ti5Te4", "space_group": "I4/m", "lattice_lengths_A": [10.152, 10.152, 3.738], "face": "(110)", "cells_in_the_ending": 1, "outer_planes_before_relaxing": "TiTe, Te at 0.8 Å, Ti at 2.0 Å, Ti at 2.4 Å", "on_the_relaxed_bare_face": "each element's outermost atom lies at a depth of 0.0 Å for Te and 0.6 Å for Ti", "bare_work_function_eV": 3.82}, "film": {"formula": "ZrB2", "space_group": "P6/mmm", "lattice_lengths_A": [3.165, 3.165, 3.547], "face": "(11-20)", "cells_in_the_ending": 1, "outer_planes_before_relaxing": "ZrB₂, ZrB₂ at 1.6 Å", "on_the_relaxed_bare_face": "each element's outermost atom lies at a depth of 0.0 Å for Zr and 0.1 Å for B", "note": "The lattice lengths are the unstrained crystal's, and the bare levels the strained film's.", "bare_work_function_eV": 4.16}, "fit": "4 cells of ZrB₂(11-20) on 3 of Ti₅Te₄(110), with [1-10-2] along [1-13], in 80.5 Å² and 150 atoms; the film is strained by +2.3% and +1.2% in the plane and −0.2% along its normal", "values": {"work_of_separation_J_per_m2": 1.95, "shortest_distance_across_A": 2.29, "contact_potential_eV": 0.34}, "standard_errors": {}, "definitions": {"work_of_separation_J_per_m2": "The energy to part the interface into two relaxed slabs, with the film still strained.", "shortest_distance_across_A": "The shortest distance between an atom of the substrate and one of the film.", "contact_potential_eV": "The film's work function less the substrate's, on the bare faces that join."}, "search": ["the learned potential PET-MAD, with D3's dispersion, relaxed 32 placings, and has a work of separation of 2.10 J/m² for this one", "Ti₅Te₄ ends, before relaxing and in one cell of its face, in TiTe, Te at 0.8 Å, Ti at 2.0 Å, Ti at 2.4 Å", "ZrB₂ ends, before relaxing and in one cell of its face, in ZrB₂, ZrB₂ at 1.6 Å"], "other_endings": [], "bonding": "shortest distance across 2.29 Å (B–Ti, the film's atom first); contacts within 1.17 times their covalent radii and 0.7 Å of both atoms' shortest: B–Ti 9.9 per nm² at 2.29–2.33 Å, Zr–Te 5.0 per nm² at 2.85–3.27 Å, Zr–Ti 5.0 per nm² at 2.91–3.39 Å", "structure": {"cell_A": [[5.606, 7.179, 0.0], [-5.606, 7.179, 0.0], [0.0, 0.0, 40.32]], "symbols": "Te Ti Te Ti Ti Ti Te Ti Te Te Ti Te Ti Ti Ti Te Ti Te Te Ti Te Ti Ti Ti Te Ti Te Te Ti Te Ti Ti Ti Te Ti Te Te Ti Te Ti Ti Ti Te Ti Te Te Ti Te Ti Ti Ti Te Ti Te Zr B B Zr B B Zr B B Zr B B Zr B B Zr B B Zr B B Zr B B Zr B B Zr B B Zr B B Zr B B Zr B B Zr B B Zr B B Zr B B Zr B B Zr B B Zr B B Zr B B Zr B B Zr B B Zr B B Zr B B Zr B B Zr B B Zr B B Zr B B Zr B B Zr B B Zr B B Zr B B", "substrate_atoms": 54, "positions_from_the_learned_potential_A": [[-0.0, 12.77, 7.31], [-0.0, 7.56, 7.83], [1.87, 9.58, 8.09], [-3.74, 4.89, 9.28], [-1.87, 7.14, 9.8], [0.0, 9.4, 10.17], [-0.0, 11.9, 11.34], [-3.74, 6.72, 11.96], [1.87, 8.77, 12.16], [-3.74, 5.59, 14.49], [1.87, 7.63, 14.69], [0.04, 9.6, 15.33], [0.15, 12.13, 16.51], [0.08, 7.17, 16.91], [1.87, 9.51, 17.45], [-3.74, 4.91, 18.76], [-0.95, 12.53, 20.76], [-0.01, 8.65, 19.31], [1.87, 5.59, 7.31], [-3.74, 7.56, 7.83], [-1.87, 9.58, 8.09], [3.74, 4.89, 9.28], [-0.0, 14.32, 9.8], [-3.74, 9.4, 10.17], [1.87, 4.72, 11.34], [3.74, 6.72, 11.96], [-1.87, 8.77, 12.16], [3.74, 5.59, 14.49], [-1.87, 7.63, 14.69], [1.87, 2.42, 15.33], [1.87, 5.0, 16.4], [-3.73, 7.12, 16.87], [-1.81, 9.32, 17.34], [-1.9, 11.87, 18.34], [1.88, 6.62, 19.24], [-3.74, 8.64, 19.14], [-1.87, 5.59, 7.31], [3.74, 7.56, 7.83], [-0.0, 2.4, 8.09], [0.0, 4.89, 9.28], [1.87, 7.14, 9.8], [3.74, 9.4, 10.17], [-1.87, 4.72, 11.34], [-0.0, 6.72, 11.96], [0.0, 1.59, 12.16], [0.0, 5.59, 14.49], [0.0, 0.45, 14.69], [3.7, 9.6, 15.33], [-2.0, 4.95, 16.51], [3.67, 7.17, 16.91], [-0.06, 2.15, 17.34], [0.04, 4.69, 18.36], [-0.97, 5.35, 20.75], [3.75, 8.65, 19.31], [-0.95, 8.93, 33.01], [-2.9, 7.14, 32.89], [0.98, 7.14, 32.89], [1.85, 8.93, 31.43], [-0.03, 7.14, 31.44], [-1.88, 7.14, 31.44], [-0.96, 8.93, 29.85], [-2.82, 7.14, 29.84], [0.91, 7.14, 29.84], [1.85, 8.93, 28.27], [-0.02, 7.14, 28.27], [-1.9, 7.14, 28.27], [-0.96, 8.93, 26.7], [-2.82, 7.15, 26.7], [0.91, 7.15, 26.7], [1.85, 8.93, 25.1], [-0.01, 7.16, 25.13], [-1.9, 7.16, 25.14], [-0.95, 8.93, 23.48], [-2.82, 7.14, 23.53], [0.92, 7.15, 23.52], [-3.76, 8.93, 21.96], [-0.08, 7.02, 22.07], [-1.83, 7.04, 22.05], [-0.95, 5.34, 33.01], [2.71, 10.73, 32.89], [0.98, 3.55, 32.89], [1.85, 5.34, 31.43], [-0.03, 3.55, 31.44], [-1.88, 3.55, 31.44], [-0.96, 5.34, 29.85], [2.79, 10.73, 29.84], [0.91, 3.55, 29.84], [1.85, 5.34, 28.27], [-0.02, 3.55, 28.27], [-1.9, 3.55, 28.27], [-0.96, 5.34, 26.7], [2.78, 10.72, 26.7], [0.91, 3.54, 26.7], [1.85, 5.34, 25.14], [-0.02, 3.53, 25.14], [-1.9, 3.53, 25.13], [-0.96, 5.34, 23.66], [2.78, 10.72, 23.52], [0.91, 3.54, 23.54], [-3.76, 5.34, 21.94], [-0.09, 3.66, 22.05], [-1.83, 3.67, 22.06], [-0.95, 1.75, 33.01], [2.71, 7.14, 32.89], [-4.62, 7.14, 32.89], [-3.76, 8.93, 31.43], [-0.03, 14.32, 31.44], [3.72, 7.14, 31.44], [-0.96, 1.75, 29.85], [2.79, 7.14, 29.84], [-4.7, 7.14, 29.84], [-3.76, 8.93, 28.27], [-0.02, 14.32, 28.27], [3.71, 7.14, 28.27], [-0.96, 1.75, 26.7], [2.78, 7.15, 26.7], [-4.7, 7.15, 26.7], [-3.76, 8.93, 25.1], [-0.02, 14.33, 25.14], [3.71, 7.16, 25.13], [-0.96, 1.75, 23.48], [2.77, 7.15, 23.52], [-4.69, 7.14, 23.53], [1.85, 8.95, 21.83], [-0.08, 14.21, 22.05], [3.77, 7.01, 22.07], [-0.95, 12.52, 33.01], [2.71, 3.55, 32.89], [0.98, 10.73, 32.89], [-3.76, 5.34, 31.43], [-0.03, 10.73, 31.44], [-1.88, 10.73, 31.44], [-0.96, 12.52, 29.85], [-2.82, 10.73, 29.84], [0.91, 10.73, 29.84], [-3.76, 5.34, 28.27], [-0.02, 10.73, 28.27], [-1.9, 10.73, 28.27], [-0.96, 12.52, 26.7], [-2.82, 10.72, 26.7], [0.91, 10.72, 26.69], [-3.76, 5.34, 25.13], [-0.01, 10.7, 25.13], [-1.89, 10.71, 25.14], [-0.95, 12.52, 23.66], [-2.82, 10.72, 23.54], [0.92, 10.72, 23.52], [1.85, 5.32, 21.98], [-0.08, 10.84, 22.06], [-1.83, 10.84, 22.05]], "relaxed_positions_A": [[-0.0, 12.77, 7.31], [-0.0, 7.56, 7.83], [1.87, 9.58, 8.09], [-3.74, 4.89, 9.28], [-1.87, 7.14, 9.8], [0.0, 9.4, 10.17], [-0.0, 11.9, 11.34], [-3.74, 6.72, 11.96], [1.87, 8.77, 12.16], [-3.74, 5.59, 14.49], [1.87, 7.63, 14.69], [0.03, 9.61, 15.31], [0.12, 12.13, 16.49], [0.03, 7.17, 16.9], [1.87, 9.59, 17.38], [-3.74, 4.93, 18.74], [-0.91, 12.48, 20.77], [0.02, 8.7, 19.27], [1.87, 5.59, 7.31], [-3.74, 7.56, 7.83], [-1.87, 9.58, 8.09], [3.74, 4.89, 9.28], [-0.0, 14.32, 9.8], [-3.74, 9.4, 10.17], [1.87, 4.72, 11.34], [3.74, 6.72, 11.96], [-1.87, 8.77, 12.16], [3.74, 5.59, 14.49], [-1.87, 7.63, 14.69], [1.87, 2.41, 15.34], [1.87, 5.0, 16.39], [-3.74, 7.13, 16.9], [-1.8, 9.39, 17.35], [-1.93, 11.94, 18.35], [1.87, 6.68, 19.35], [-3.74, 8.66, 19.13], [-1.87, 5.59, 7.31], [3.74, 7.56, 7.83], [-0.0, 2.4, 8.09], [0.0, 4.89, 9.28], [1.87, 7.14, 9.8], [3.74, 9.4, 10.17], [-1.87, 4.72, 11.34], [0.0, 6.72, 11.96], [0.0, 1.59, 12.16], [0.0, 5.59, 14.49], [0.0, 0.45, 14.69], [3.71, 9.61, 15.31], [-1.98, 4.95, 16.5], [3.71, 7.18, 16.9], [-0.06, 2.22, 17.35], [0.06, 4.77, 18.37], [-1.01, 5.3, 20.77], [3.72, 8.7, 19.27], [-0.96, 8.91, 33.06], [-2.9, 7.11, 32.93], [0.98, 7.11, 32.94], [1.84, 8.91, 31.47], [-0.03, 7.11, 31.48], [-1.89, 7.11, 31.49], [-0.96, 8.91, 29.9], [-2.82, 7.11, 29.88], [0.91, 7.12, 29.88], [1.85, 8.91, 28.31], [-0.02, 7.12, 28.31], [-1.9, 7.12, 28.31], [-0.96, 8.91, 26.74], [-2.82, 7.12, 26.74], [0.91, 7.12, 26.74], [1.85, 8.91, 25.12], [-0.01, 7.14, 25.16], [-1.9, 7.13, 25.17], [-0.95, 8.9, 23.51], [-2.83, 7.11, 23.57], [0.92, 7.13, 23.54], [-3.76, 8.9, 21.98], [-0.07, 6.98, 22.08], [-1.84, 7.0, 22.08], [-0.96, 5.32, 33.06], [2.71, 10.7, 32.93], [0.98, 3.52, 32.94], [1.84, 5.32, 31.47], [-0.03, 3.52, 31.48], [-1.89, 3.52, 31.49], [-0.96, 5.32, 29.9], [2.79, 10.7, 29.88], [0.91, 3.53, 29.88], [1.85, 5.32, 28.31], [-0.02, 3.53, 28.31], [-1.9, 3.53, 28.31], [-0.96, 5.32, 26.76], [2.78, 10.7, 26.74], [0.91, 3.52, 26.74], [1.85, 5.32, 25.18], [-0.02, 3.51, 25.18], [-1.9, 3.51, 25.18], [-0.96, 5.32, 23.68], [2.77, 10.7, 23.57], [0.91, 3.52, 23.58], [-3.76, 5.32, 21.99], [-0.08, 3.64, 22.1], [-1.84, 3.63, 22.1], [-0.96, 1.73, 33.06], [2.71, 7.11, 32.93], [-4.62, 7.11, 32.94], [-3.76, 8.91, 31.47], [-0.03, 14.29, 31.48], [3.72, 7.11, 31.49], [-0.96, 1.73, 29.9], [2.79, 7.11, 29.88], [-4.7, 7.12, 29.88], [-3.76, 8.91, 28.31], [-0.02, 14.29, 28.31], [3.71, 7.12, 28.31], [-0.96, 1.73, 26.74], [2.78, 7.12, 26.74], [-4.7, 7.12, 26.74], [-3.76, 8.91, 25.14], [-0.01, 14.31, 25.17], [3.7, 7.14, 25.16], [-0.96, 1.73, 23.51], [2.77, 7.13, 23.54], [-4.7, 7.11, 23.57], [1.85, 8.96, 21.86], [-0.08, 14.18, 22.08], [3.76, 6.98, 22.08], [-0.96, 12.5, 33.06], [2.71, 3.53, 32.93], [0.98, 10.7, 32.94], [-3.76, 5.32, 31.47], [-0.03, 10.7, 31.48], [-1.89, 10.7, 31.49], [-0.96, 12.5, 29.9], [-2.82, 10.7, 29.88], [0.91, 10.7, 29.88], [-3.76, 5.32, 28.31], [-0.02, 10.7, 28.31], [-1.9, 10.71, 28.31], [-0.96, 12.5, 26.76], [-2.82, 10.7, 26.74], [0.91, 10.7, 26.74], [-3.76, 5.32, 25.18], [-0.01, 10.68, 25.17], [-1.9, 10.68, 25.18], [-0.95, 12.5, 23.68], [-2.82, 10.7, 23.58], [0.92, 10.7, 23.57], [1.85, 5.29, 22.03], [-0.07, 10.81, 22.09], [-1.83, 10.82, 22.1]], "largest_force_eV_per_A": 0.028}, "notes_on_the_results": {"warnings": ["The joined cell has rearranged, moving an atom of Ti in Ti₅Te₄ by 2.4 Å, and another search could end elsewhere.", "The crystals have begun to react or mix, and the values include that. These atoms have lost at least half of their shortest bonds to their own crystal, and are bonded to the other: 2 Ti of Ti₅Te₄ (from Te to B)."]}, "run_times": ["structure search with the learned potential PET-MAD and D3 (150 atoms): 133 s on 16 vCPUs (Intel Xeon).", "r²SCAN+rVV10 relaxation of a slab in our DFT code, 3 runs (54 to 150 atoms): 73 to 344 s each on 16 vCPUs (AMD EPYC, Intel Xeon).", "r²SCAN+rVV10 single point of a slab in our DFT code, 3 runs (54 to 150 atoms): 39 to 419 s each on 16 vCPUs (Intel Xeon)."]}